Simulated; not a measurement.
{"formula": "C13H4O2S5", "space_group": "P-1", "property": "electric field gradients and quadrupole couplings", "method": {"name": "r²SCAN+rVV10", "program": "dft", "known_error": "In our tests on 74 crystals, 83 quadrupole couplings of various elements lay typically 10% from the measured ones, and within 25% four times in five, though small ones can be far off."}, "notes": ["The gradients are for atoms at rest. Vzz is the tensor's principal value of largest size. A coupling is the size of eQVzz/h, for the isotope's tabulated quadrupole moment Q (Stone, IAEA, INDC(NDS)-0833, 2021). A site's number counts its element's sites in the structure's order.", "Our tests had no ²H. Where water or a CH₃, NH₃ or NH₄ group turns, a measured coupling is an average, and can be far smaller."], "caution": "Some of these results are doubtful; see the notes after them.", "values": {"sites": {"C1": {"Vzz_1e21_V_per_m2": 3.67, "asymmetry": 0.16}, "C2": {"Vzz_1e21_V_per_m2": 2.43, "asymmetry": 0.47}, "C3": {"Vzz_1e21_V_per_m2": 4.16, "asymmetry": 0.19}, "C4": {"Vzz_1e21_V_per_m2": 2.4, "asymmetry": 0.48}, "C5": {"Vzz_1e21_V_per_m2": -2.31, "asymmetry": 0.18}, "C6": {"Vzz_1e21_V_per_m2": 3.41, "asymmetry": 0.07}, "C7": {"Vzz_1e21_V_per_m2": 4.16, "asymmetry": 0.19}, "C8": {"Vzz_1e21_V_per_m2": 1.56, "asymmetry": 0.27}, "C9": {"Vzz_1e21_V_per_m2": -2.33, "asymmetry": 0.35}, "C10": {"Vzz_1e21_V_per_m2": 3.68, "asymmetry": 0.17}, "C11": {"Vzz_1e21_V_per_m2": 3.49, "asymmetry": 0.02}, "C12": {"Vzz_1e21_V_per_m2": -1.99, "asymmetry": 0.39}, "C13": {"Vzz_1e21_V_per_m2": 1.4, "asymmetry": 0.36}, "H1": {"Vzz_1e21_V_per_m2": 2.75, "asymmetry": 0.03, "isotope": "2H", "quadrupole_coupling_size_MHz": 0.19, "highest_NQR_line_MHz": 0.144}, "H2": {"Vzz_1e21_V_per_m2": 2.86, "asymmetry": 0.04, "isotope": "2H", "quadrupole_coupling_size_MHz": 0.198, "highest_NQR_line_MHz": 0.15}, "H3": {"Vzz_1e21_V_per_m2": 2.79, "asymmetry": 0.03, "isotope": "2H", "quadrupole_coupling_size_MHz": 0.193, "highest_NQR_line_MHz": 0.146}, "H4": {"Vzz_1e21_V_per_m2": 2.82, "asymmetry": 0.04, "isotope": "2H", "quadrupole_coupling_size_MHz": 0.195, "highest_NQR_line_MHz": 0.148}, "O1": {"Vzz_1e21_V_per_m2": -18.0, "asymmetry": 0.26, "Vzz_axis": "at 90° to its shortest bond (to C)", "isotope": "17O", "quadrupole_coupling_size_MHz": 11.1, "highest_NQR_line_MHz": 3.3}, "O2": {"Vzz_1e21_V_per_m2": -18.0, "asymmetry": 0.28, "Vzz_axis": "at 90° to its shortest bond (to C)", "isotope": "17O", "quadrupole_coupling_size_MHz": 11.2, "highest_NQR_line_MHz": 3.3}, "S1": {"Vzz_1e21_V_per_m2": -24.4, "asymmetry": 0.75, "isotope": "33S", "quadrupole_coupling_size_MHz": 41.0, "highest_NQR_line_MHz": 22.3}, "S2": {"Vzz_1e21_V_per_m2": 18.8, "asymmetry": 0.72, "isotope": "33S", "quadrupole_coupling_size_MHz": 31.5, "highest_NQR_line_MHz": 17.1}, "S3": {"Vzz_1e21_V_per_m2": -18.1, "asymmetry": 0.92, "isotope": "33S", "quadrupole_coupling_size_MHz": 30.4, "highest_NQR_line_MHz": 17.2}, "S4": {"Vzz_1e21_V_per_m2": 18.8, "asymmetry": 0.71, "isotope": "33S", "quadrupole_coupling_size_MHz": 31.5, "highest_NQR_line_MHz": 17.0}, "S5": {"Vzz_1e21_V_per_m2": -23.3, "asymmetry": 0.81, "isotope": "33S", "quadrupole_coupling_size_MHz": 39.1, "highest_NQR_line_MHz": 21.6}}}, "structure": {"cell": {"a": 7.631, "b": 7.574, "c": 12.131, "alpha": 79.18, "beta": 89.59, "gamma": 65.24}, "sites": [["C", "2i", 0.0423, 0.1374, 0.1267], ["C", "2i", 0.0592, 0.184, 0.0117], ["C", "2i", 0.0678, 0.5907, 0.1769], ["C", "2i", 0.0867, 0.6472, 0.0556], ["C", "2i", 0.1119, 0.2833, 0.777], ["C", "2i", 0.1187, 0.7415, 0.8256], ["C", "2i", 0.2319, 0.054, 0.9628], ["C", "2i", 0.2427, 0.1446, 0.5924], ["C", "2i", 0.2499, 0.1171, 0.8414], ["C", "2i", 0.2487, 0.5278, 0.0072], ["C", "2i", 0.2646, 0.5749, 0.8923], ["C", "2i", 0.2989, 0.8647, 0.4809], ["C", "2i", 0.3777, 0.977, 0.6569], ["H", "2i", 0.1556, 0.0069, 0.1783], ["H", "2i", 0.1299, 0.7775, 0.7358], ["H", "2i", 0.3605, 0.3975, 0.0597], ["H", "2i", 0.3905, 0.4803, 0.855], ["O", "2i", 0.1904, 0.4426, 0.2377], ["O", "2i", 0.3585, 0.9029, 0.0188], ["S", "2i", 0.1358, 0.3722, 0.6354], ["S", "2i", 0.1571, 0.1175, 0.4672], ["S", "2i", 0.2914, 0.7389, 0.3858], ["S", "2i", 0.4446, 0.7589, 0.6065], ["S", "2i", 0.4658, 0.9628, 0.7925]], "relaxed_in": "r²SCAN+rVV10", "starting_structure": "a measured one from the Crystallography Open Database"}, "ground_state": {"method": "r²SCAN+rVV10", "program": "dft", "energy_above_hull_meV_per_atom": 307, "magnetic_order": "none"}, "notes_on_the_results": {"notes": ["By Löwdin's projections, O1's p orbital along the axis of Vzz holds 1.85 electrons, and the two across it 1.43 each on average; O2's p orbital along the axis of Vzz holds 1.85 electrons, and the two across it 1.43 each on average. These counts move charge from anions to cations, so they compare only between sites with like neighbours, and to about 0.03 electron. In our tests such counts followed large changes of a gradient, but not always those of about 10%.", "Where the asymmetry is near 1, Vzz's sign and axis say little.", "The remaining notes are on the crystal's structure and ground state.", "Its volume ends 6% smaller than in the measured structure from which it began. The calculation leaves out thermal and zero-point expansion.", "In our tests on crystals of molecules, so narrow a gap in r²SCAN+rVV10 was typically 25 to 40% narrower than HSE06's, which may itself be too narrow."]}, "run_times": {"this_property": ["r²SCAN+rVV10 single point with electric field gradients (48 atoms, 75 k-points): 32 s on 16 vCPUs (AMD EPYC).", "r²SCAN+rVV10 single point (48 atoms, 75 k-points): 45 s on 16 vCPUs (AMD EPYC).", "Together these used 21 vCPU-minutes."]}}